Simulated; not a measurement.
{"formula": "C13H14BrNO", "space_group": "P-1", "property": "band gap", "method": {"name": "HSE06, without phonons or spin–orbit coupling, but for the values that name the coupling", "program": "dft", "known_error": ""}, "notes": ["HSE06's band edges were sought on its k-mesh, at points where the ground state's bands lie at or near their edges, and where its own levels pointed to a narrower gap. So a place that symmetry doesn't fix is usually taken from those bands, and is only rough.", "Coordinates of k are in the reciprocal axes of the conventional cell."], "structure": {"cell": {"a": 6.832, "b": 7.397, "c": 12.062, "alpha": 99.2, "beta": 99.67, "gamma": 103.11}, "sites": [["C", "2i", 0.044, 0.2102, 0.2931], ["C", "2i", 0.0733, 0.7621, 0.8188], ["C", "2i", 0.1776, 0.0761, 0.268], ["C", "2i", 0.2348, 0.2247, 0.0984], ["C", "2i", 0.259, 0.3112, 0.9106], ["C", "2i", 0.2536, 0.285, 0.7015], ["C", "2i", 0.3321, 0.1601, 0.2006], ["C", "2i", 0.3261, 0.6806, 0.2644], ["C", "2i", 0.3362, 0.2446, 0.0079], ["C", "2i", 0.3454, 0.2743, 0.6073], ["C", "2i", 0.3671, 0.306, 0.8128], ["C", "2i", 0.4218, 0.6763, 0.1716], ["C", "2i", 0.4447, 0.7091, 0.3739], ["H", "2i", 0.0073, 0.3226, 0.0289], ["H", "2i", 0.0667, 0.8471, 0.6574], ["H", "2i", 0.0812, 0.9395, 0.2171], ["H", "2i", 0.0903, 0.2744, 0.6883], ["H", "2i", 0.1381, 0.6401, 0.8057], ["H", "2i", 0.1401, 0.347, 0.3442], ["H", "2i", 0.2007, 0.8887, 0.8573], ["H", "2i", 0.1613, 0.6609, 0.2488], ["H", "2i", 0.2586, 0.0488, 0.3472], ["H", "2i", 0.2552, 0.2547, 0.5214], ["H", "2i", 0.3272, 0.6513, 0.0861], ["H", "2i", 0.4186, 0.0602, 0.1726], ["H", "2i", 0.4457, 0.2857, 0.2557], ["H", "2i", 0.4775, 0.2007, 0.0131], ["O", "2i", 0.0975, 0.3686, 0.8997], ["N", "2i", 0.0567, 0.2681, 0.0981], ["Br", "2i", 0.3131, 0.725, 0.5011]], "relaxed_in": "r²SCAN+rVV10", "starting_structure": "a measured one from the Crystallography Open Database"}, "values": {"band_gap_eV": 3.55, "gap_type": "indirect, but nearly direct", "valence_top_at": "near k = (0.17, −0.33, 0.17)", "conduction_bottom_at": "zone-boundary point k = (0, 0, 0.5)", "least_direct_gap_eV": 3.56, "least_direct_gap_at": "near k = (0.03, 0.23, −0.4)", "band_gap_with_spin_orbit_eV": 3.55}, "ground_state": {"method": "r²SCAN+rVV10", "program": "dft", "energy_above_hull_meV_per_atom": 197, "band_gap_eV": 2.8, "magnetic_order": "none"}, "notes_on_the_results": {"notes": ["Spin–orbit coupling doesn't change the gap in r²SCAN on this structure, and so is taken not to change HSE06's."]}, "run_times": {"this_property": ["HSE06 single point with band energies (60 atoms, 18 k-points, bands at 9 k-points): 28 s on 32 vCPUs (Intel Xeon).", "r²SCAN single point, 2 runs (60 atoms): 11 s (18 k-points) and 24 s (84 k-points) on 16 vCPUs (Intel Xeon).", "r²SCAN single point with band energies, 3 runs (60 atoms, 18 k-points): from 19 s (bands at 54 k-points) to 57 s (bands at 81 k-points) on 16 vCPUs (Intel Xeon), summing to 95 s.", "r²SCAN+SOC single point with band energies (60 atoms, 18 k-points, with a search for the band edges over many further k-points): 26 s on 16 vCPUs (Intel Xeon).", "Together these used 57 vCPU-minutes.", "Of these, the runs added for a study of the band edges with spin–orbit coupling (methods run: r²SCAN, r²SCAN+SOC) used 42 vCPU-minutes.", "A calculation may also rest on runs that weren't added for it."]}}